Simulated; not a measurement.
{"formula": "C6H8CdN10S2", "space_group": "P2_1/c", "property": "Bader charges", "method": {"name": "r²SCAN+rVV10, with Bader's analysis of the density", "program": "our DFT code", "known_error": "In our tests on over 100 crystals, our DFT code's and VASP's mean charges of an element differed by 0.01 e in the median, and by about 0.3 e at most, in perchlorates, where our DFT code's match a calculation with all the electrons."}, "notes": ["Sites are numbered by element in the order of the structure's list, and are given only where an element's atoms differ by 0.05 e or more.", "A Bader charge is not an oxidation state: in a salt it's usually smaller, and in an alloy it also counts how the atoms share the space.", "Our own script averages the atoms' charges, and gives any maximum of the density on a bond between two like atoms of a non-metal or metalloid to those atoms.", "The remaining notes are on the crystal's structure and ground state.", "The gap in r²SCAN+rVV10 is typically 20 to 30% too narrow, by our tests."], "structure": {"cell": {"a": 9.78, "b": 5.633, "c": 13.561, "beta": 124.57}, "sites": [["Cd", "2a", 0, 0, 0], ["C", "4e", 0.0687, 0.0034, 0.6451], ["C", "4e", 0.3529, 0.2142, 0.5815], ["C", "4e", 0.481, 0.0093, 0.8789], ["N", "4e", 0.1056, 0.6748, 0.1207], ["N", "4e", 0.2722, 0.0876, 0.0661], ["N", "4e", 0.3723, 0.5996, 0.8637], ["N", "4e", 0.377, 0.6007, 0.5905], ["N", "4e", 0.4914, 0.7322, 0.3843], ["H", "4e", 0.3318, 0.6469, 0.9157], ["H", "4e", 0.3085, 0.0339, 0.5719], ["H", "4e", 0.371, 0.1087, 0.8535], ["H", "4e", 0.2738, -0.1189, 0.2766], ["S", "4e", 0.0245, 0.2512, 0.1843]], "relaxed_in": "r²SCAN+rVV10", "starting_structure": "a measured one from the Crystallography Open Database"}, "values": {"mean_charges_e": {"Cd": 1.28, "C": 0.88, "N": -0.94, "H": 0.31, "S": 0.19}, "charges_of_unlike_sites_e": {"C1": 0.53, "C2": 1.07, "C3": 1.04, "N1": -1.42, "N2": -0.83, "N3": -0.69, "N4": -0.76, "N5": -0.99, "H1": 0.42, "H2": 0.2, "H3": 0.17, "H4": 0.44}, "mean_basin_volumes_Å3": {"Cd": 15.2, "C": 9.3, "N": 14.5, "H": 4.4, "S": 28.0}}, "ground_state": {"method": "r²SCAN+rVV10", "program": "our DFT code", "energy_above_hull_meV_per_atom": 287, "magnetic_order": "none"}, "notes_on_the_results": {"notes": ["The remaining notes are on the crystal's structure and ground state.", "Its volume ends 7% smaller than in the measured structure from which it began. The calculation leaves out thermal and zero-point expansion."]}, "run_times": {"this_property": ["Our DFT code, r²SCAN+rVV10 single point with Bader charges (54 atoms, 72 k-points): 43 s on 16 vCPUs (AMD EPYC)."]}}